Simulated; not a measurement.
{"formula": "MoGa5", "space_group": "P6_322", "property": "electric field gradients and quadrupole couplings", "method": {"name": "r²SCAN", "program": "dft", "known_error": "In our tests on 74 crystals, 83 quadrupole couplings of various elements lay typically 10% from the measured ones, and within 25% four times in five, though small ones can be far off."}, "notes": ["The gradients are for atoms at rest. Vzz is the tensor's principal value of largest size. A coupling is the size of eQVzz/h, for the isotope's tabulated quadrupole moment Q (Stone, IAEA, INDC(NDS)-0833, 2021). A site's number counts its element's sites in the structure's order."], "caution": "Some of these results are doubtful; see the notes after them.", "values": {"sites": {"Mo": {"Vzz_1e21_V_per_m2": 1.92, "asymmetry": 0.0, "isotope": "95Mo", "quadrupole_coupling_size_MHz": 1.02, "highest_NQR_line_MHz": 0.307}, "Ga1": {"Vzz_1e21_V_per_m2": 7.08, "asymmetry": 0.0, "Vzz_axis": "along c", "isotope": "69Ga", "quadrupole_coupling_size_MHz": 29.3, "highest_NQR_line_MHz": 14.6}, "Ga2": {"Vzz_1e21_V_per_m2": 3.13, "asymmetry": 0.0, "Vzz_axis": "along c", "isotope": "69Ga", "quadrupole_coupling_size_MHz": 12.9, "highest_NQR_line_MHz": 6.46}, "Ga3": {"Vzz_1e21_V_per_m2": -10.8, "asymmetry": 0.36, "Vzz_axis": "at 17° to its shortest bond (to Mo)", "isotope": "69Ga", "quadrupole_coupling_size_MHz": 44.7, "highest_NQR_line_MHz": 22.8}}}, "structure": {"cell": {"a": 4.954, "c": 8.794}, "sites": [["Mo", "2c", "1/3", "2/3", 0.25], ["Ga", "2b", 0, 0, 0.25], ["Ga", "2d", "1/3", "2/3", 0.75], ["Ga", "6g", 0.6547, 0, 0]], "relaxed_in": "r²SCAN", "starting_structure": "a calculated one from the Alexandria database"}, "ground_state": {"method": "r²SCAN", "program": "dft", "energy_above_hull_meV_per_atom": 112, "magnetic_order": "none"}, "notes_on_the_results": {"notes": ["By Löwdin's projections, Ga1's p orbital along the axis of Vzz holds 0.56 electrons, and the two across it 0.69 each on average; Ga2's p orbital along the axis of Vzz holds 0.64 electrons, and the two across it 0.71 each on average; Ga3's p orbital along the axis of Vzz holds 0.79 electrons, and the two across it 0.59 each on average. These counts move charge from anions to cations, so they compare only between sites with like neighbours, and to about 0.03 electron. In our tests such counts followed large changes of a gradient, but not always those of about 10%.", "At Mo, a coarser mesh of k-points may change the gradient by up to a quarter, or by 0.04 × 10²¹ V/m² where it is small.", "The remaining notes are on the crystal's structure and ground state.", "Another structure of this formula, one built by analogy with a form of MoAl₅, in space group R-3c, lies 5 meV per atom below the crystal."]}, "run_times": {"this_property": ["r²SCAN single point with electric field gradients (12 atoms, 1,352 k-points): 12 s on 16 vCPUs (AMD EPYC).", "r²SCAN single point with electric field gradients (12 atoms, 600 k-points): 62 s on 4 vCPUs (Intel Xeon).", "r²SCAN single point (12 atoms, 600 k-points): 85 s on 4 vCPUs (Intel Xeon).", "Together these used 13 vCPU-minutes."]}}